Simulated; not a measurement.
{"formula": "Re3Ge7", "space_group": "Cmcm", "property": "relaxed structure and formation energy", "method": {"name": "r²SCAN", "program": "our DFT code", "known_error": "On alloys and other crystals with few anions or none in our tests, it missed measured formation enthalpies by 0.05 eV per atom and volumes by 1.5% on average. Its competing phases and elements may have used any of our builds. Put on one zero, their energies agreed within 0.13 meV per atom in nine of ten, but about one magnetic run in fifty ended in another state."}, "notes": ["A learned potential took the relaxation's first steps, and DFT finished it. No distortion of lower symmetry was looked for, except any that an order of spins or orbitals brings, so the crystal may be unstable against one.", "The values with spin–orbit coupling rest on a further run, with no atom moved. All the others leave it out. In our tests on six compounds, our DFT code and VASP differed by 0.01 eV per atom on average in the coupling's effect on the formation energy.", "The hull is built from a list of measured and predicted phases of these elements, in the same method. Most of those were relaxed by a learned potential and then loosely by DFT, which in a few left the potential's cell as it was.", "In our tests the cohesive energies of 22 transition metals missed by 0.4 eV per atom on average, and a compound carries its elements' errors in proportion.", "The states at the Fermi level are averaged over about 0.1 eV.", "A label such as Re1 counts that element's sites, in the structure's order.", "The formation energy is relative to hcp Re and diamond Ge.", "Our list of phases has no other structure of this formula, so none was compared."], "values": {"formation_energy_eV_per_atom": 0.031, "energy_above_hull_meV_per_atom": 31, "cohesive_energy_eV_per_atom": 4.95, "band_gap_eV": 0.0, "states_at_fermi_level_per_eV_per_atom": 0.16, "unenhanced_sommerfeld_coefficient_mJ_per_K2_per_mol_of_atoms": 0.37, "density_g_per_cm3": 10.98, "volume_Å3_per_atom": 16.13, "magnetic_order": "none", "formation_energy_with_spin_orbit_eV_per_atom": 0.058, "band_gap_with_spin_orbit_eV": 0.0, "states_at_fermi_level_with_spin_orbit_per_eV_per_atom": 0.18, "dimensions_of_bonding": 3, "is_polar": false, "nearest_neighbours_Å": {"Ge–Ge": 2.46, "Re–Ge": 2.52}, "neighbours": {"Re1": "9 Ge at 2.54 to 2.88 Å and 2 Re at 3.25 Å", "Re2": "8 Ge at 2.52 to 2.65 Å and 3 Re (1 at 2.93 and 2 at 3.25 Å)", "Ge1": "3 Re (2 at 2.54 and 1 at 2.56 Å) and 4 Ge at 3.03 Å", "Ge2": "5 Re (1 at 2.61, 2 at 2.63 and 2 at 2.65 Å) and 3 Ge (2 at 2.84 and 1 at 2.96 Å)", "Ge3": "5 Ge (1 at 2.46, 2 at 2.73 and 2 at 3.03 Å) and 3 Re (2 at 2.52 and 1 at 2.88 Å)", "Ge4": "3 Ge (1 at 2.46 and 2 at 2.73 Å) and 3 Re (1 at 2.56 and 2 at 2.62 Å)"}, "lowest_mixture_of_other_formulas": [{"formula": "Ge", "share_of_atoms": 0.7}, {"formula": "Re", "share_of_atoms": 0.3}], "energy_above_that_mixture_meV_per_atom": 31}, "structure": {"cell": {"a": 3.251, "b": 9.022, "c": 22}, "sites": [["Re", "4c", 0, 0.0173, 0.25], ["Re", "8f", 0, 0.4264, 0.5594], ["Ge", "4c", 0, 0.734, 0.25], ["Ge", "8f", 0, 0.1455, 0.5312], ["Ge", "8f", 0, 0.1747, 0.1364], ["Ge", "8f", 0, 0.4399, 0.1622]], "relaxed_in": "r²SCAN", "before_relaxation": {"source": "a calculated one from the Materials Project", "space_group": "Cmcm", "cell": {"a": 3.252, "b": 9.025, "c": 22.023}, "sites": [["Re", "4c", 0, 0.0185, 0.25], ["Re", "8f", 0, 0.4259, 0.5596], ["Ge", "4c", 0, 0.7355, 0.25], ["Ge", "8f", 0, 0.1451, 0.5312], ["Ge", "8f", 0, 0.1758, 0.1364], ["Ge", "8f", 0, 0.4409, 0.1622]]}}, "notes_on_the_results": {"notes": ["The relaxed crystal is itself among the listed phases, one from the Materials Project, and the Materials Project or the COD lists a sample in its space group.", "No lower state came from starting with parallel spins.", "Its electrons could fill whole bands, but these overlap the next by at least 0.90 eV."]}, "run_times": {"relaxation_and_ground_state": ["Our DFT code, r²SCAN single point, 2 runs (20 atoms): 21 s (96 k-points, light settings) and 44 s (40 k-points, spin-polarised) on 4 vCPUs (AMD EPYC).", "Our DFT code, r²SCAN single point, 3 runs (20 atoms): from 16 s (96 k-points, spin-polarised, light settings) to 22 s (320 k-points) on 16 vCPUs (AMD EPYC), summing to 54 s.", "Our DFT code, r²SCAN relaxation (20 atoms, 160 k-points, 7 steps): 28 s on 16 vCPUs (AMD EPYC).", "Our DFT code, r²SCAN single point with band energies (20 atoms, 150 k-points, bands at 143 k-points): 32 s on 16 vCPUs (AMD EPYC).", "Our DFT code, r²SCAN single point with density of states (20 atoms, 120 k-points, 960-point k-mesh for the density of states): 33 s on 16 vCPUs (AMD EPYC).", "Our DFT code, r²SCAN+SOC single point with density of states (20 atoms, 120 k-points, 960-point k-mesh for the density of states): 2.3 min on 16 vCPUs (AMD EPYC).", "Together these used 80 vCPU-minutes."]}}